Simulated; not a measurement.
{"formula": "Ti5GaSi2", "space_group": "I4/mcm", "property": "magnetic ground state among collinear orders", "method": {"name": "r²SCAN", "program": "dft", "known_error": "On metals with no moment on V to Ni or in an f shell in our tests, it told rightly whether a magnet has a net moment or is an antiferromagnet in 4 of 7, gave moments to 7 of 18 that have no magnetic order, and made weak magnets' moments several times too large. Its competing phases and elements may have used any of our builds. Put on one zero, their energies agreed within 0.13 meV per atom in nine of ten, but about one magnetic run in fifty ended in another state."}, "notes": ["The moments are spins alone, and a site's is that within a sphere whose radius is about 0.4 of its atom's shortest bond.", "A label such as Ti2 counts that element's sites, in the structure's order.", "r²SCAN can give a metal moments that are too large, or that the real one lacks, and can choose the wrong order."], "caution": "Some of these results are doubtful; see the notes after them.", "values": {"magnetic_order": "antiferromagnetic", "kind_of_order_is_decided_in_this_method": true, "net_moment_μB_per_formula_unit": 0.0, "site_moments_μB": {"Ti2": [0.54, -0.54]}, "list_of_orders": [{"order": "the ground state's order (spins opposed in none of the Ti2–Ti2 pairs at 3.13 Å, all at 3.23 Å and all at 3.43 Å)", "energy_meV_per_magnetic_atom": -9.3}, {"order": "spins opposed in all of the Ti2–Ti2 pairs at 3.13 Å, half at 3.23 Å and none at 3.43 Å", "energy_meV_per_magnetic_atom": -0.3}, {"order": "parallel spins", "energy_meV_per_magnetic_atom": 0}]}, "structure": {"cell": {"a": 6.618, "c": 11.503}, "sites": [["Ti", "4c", 0, 0, 0], ["Ti", "16l", 0.1667, 0.6667, 0.1491], ["Ga", "4a", 0, 0, 0.25], ["Si", "8h", 0.3708, 0.8708, 0]], "relaxed_in": "r²SCAN", "starting_structure": "a calculated one from the Alexandria database"}, "ground_state": {"method": "r²SCAN", "program": "dft", "energy_above_hull_meV_per_atom": 43}, "notes_on_the_results": {"notes": ["By their coarse meshes of k-points, the list's energies can be several meV off.", "Spins are parallel out to 3.12 Å, and opposed in all of the Ti2–Ti2 pairs at 3.20 Å and in all at 3.43 Å.", "This is the lowest state found from 66 collinear starts. The list's distances and energies, per magnetic atom, are from rougher runs with fewer k-points, on the structure relaxed from parallel spins. With the two compared states relaxed and with the full k-points, this state lies 9.1 meV per magnetic atom below parallel spins. The list leaves out further states, from +2.7 up. The atoms that count as magnetic here are 4/5 of the Ti."]}}